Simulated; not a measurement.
{"material": "amorphous B₀.₉Si₀.₁O₁.₅₅ on GaN", "family": "amorphous insulators on GaN and silicon carbide", "design": {"channel": "GaN", "host": "B", "guest": "Si", "share": 0.1, "nitrogen": 0}, "what": "one periodic stack of amorphous B₀.₉Si₀.₁O₁.₅₅ and GaN(0001), with two interfaces", "formula": "Ga120B48H18N120O91Si5", "method": "Quenched from the melt with the learned potential PET-MAD, and partly relaxed in r²SCAN with the channel's inner planes held. The barriers use this stack's line-up, HSE06 edges for the channel, and dielectric-dependent PBE0 edges for the vibrating glass. The channel is two mirrored halves, whose backs are capped with hydrogen and face each other across a gap.", "check_against_measurements": {"summary": "Barriers for holes were compared with 18 photoemission values from three groups, mostly of simple oxides on GaN. A change of insulator within one group's values was 0.63 eV off, against 1.03 eV for predicting no change, but among the metal oxides alone it was hardly better than predicting no change. Barriers for electrons failed the same check (1.6 eV off, no better than no change), and oxynitrides, the interface's own dipole and the other properties are unchecked.", "properties": {"barrier for holes": {"bar": "missed, with an error in a change of 0.63 eV, where 0.5 was allowed and predicting no change gives 1.03", "least_change_taken_as_resolved": "0.65 eV"}}, "failed": {"barrier for electrons": "an error in a change of 1.63 eV, against a bar of 0.50 and 1.60 for predicting no change"}}, "known_limit": "Against 12 measured cases on GaN and SiC, ten of this method's conduction edges were within about 0.8 eV, as often high as low. MgO's was about 3 eV too low, and that of an oxide of Al and Ti 1.5 eV too high. So a change in the barrier for electrons between insulators was no better than predicting none.", "caveats": ["By our own rule, a cell is partly crystallised if its cations' strongest Bragg peak is over half a perfect crystal's. Glassy ones have 0.15 to 0.4 of it, and some lie between.", "The hybrid's gaps of these glasses can miss those of real films by about 2 eV either way. Silica's is 9.9 eV against a measured 8.9 (Afanas'ev and Stesmans, 2000), and MgO's barriers on GaN are 2.3 eV for holes and 0.1 for electrons, against a measured 1.2 and 2.8 (Supardan and colleagues, 2019)."], "quench_ps": 13.8, "partly_crystallised": false, "strongest_bragg_peak_of_the_cations": 0.169, "barriers_ev": {"electrons": 4.701, "holes": 2.796}, "r2scan_gap_at_one_k_point_ev": 2.368, "largest_force_left_ev_angstrom": 0.122, "structure_from_learned_potential": {"lattice_angstrom": [[9.567, 5.524, 0.0], [-9.567, 5.524, 0.0], [0.0, 0.0, 48.113]], "sites_fractional": [["Ga", 0.0017, 0.502, 0.5841], ["Ga", 0.1651, 0.8221, 0.5842], ["Ga", 0.9961, 0.9892, 0.5846], ["Ga", 0.1627, 0.3283, 0.5765], ["Ga", 0.3348, 0.6552, 0.5845], ["Ga", 0.3331, 0.1602, 0.5833], ["Ga", 0.5009, 0.4952, 0.5791], ["Ga", 0.6656, 0.8314, 0.584], ["Ga", 0.498, 0.9967, 0.5811], ["Ga", 0.6647, 0.3353, 0.5832], ["Ga", 0.8367, 0.6687, 0.5813], ["Ga", 0.832, 0.1631, 0.5842], ["N", 0.173, 0.6604, 0.5696], ["N", 0.3287, 0.993, 0.5696], ["N", 0.1638, 0.1604, 0.5715], ["N", 0.3318, 0.4917, 0.568], ["N", 0.4964, 0.8275, 0.5705], ["N", 0.4952, 0.3258, 0.5685], ["N", 0.6651, 0.6659, 0.5691], ["N", 0.8328, 0.9973, 0.5705], ["N", 0.6663, 0.1671, 0.5706], ["N", 0.8337, 0.4986, 0.5698], ["N", 0.006, 0.8319, 0.5687], ["N", 0.9976, 0.3321, 0.57], ["Ga", 0.1678, 0.6663, 0.5296], ["Ga", 0.3317, 0.9981, 0.5293], ["Ga", 0.1663, 0.1637, 0.5291], ["Ga", 0.3339, 0.5008, 0.5277], ["Ga", 0.4993, 0.832, 0.5295], ["Ga", 0.4995, 0.3315, 0.5285], ["Ga", 0.6675, 0.6679, 0.5288], ["Ga", 0.8333, 0.9996, 0.5299], ["Ga", 0.6669, 0.1673, 0.5296], ["Ga", 0.8336, 0.5, 0.5293], ["Ga", 0.0016, 0.8334, 0.529], ["Ga", 0.9979, 0.3337, 0.5288], ["N", 0.0, 0.5, 0.5159], ["N", 0.1667, 0.8333, 0.5159], ["N", 0.0, 0.0, 0.5159], ["N", 0.1667, 0.3333, 0.5159], ["N", 0.3333, 0.6667, 0.5159], ["N", 0.3333, 0.1667, 0.5159], ["N", 0.5, 0.5, 0.5159], ["N", 0.6667, 0.8333, 0.5159], ["N", 0.5, 0.0, 0.5159], ["N", 0.6667, 0.3333, 0.5159], ["N", 0.8333, 0.6667, 0.5159], ["N", 0.8333, 0.1667, 0.5159], ["Ga", 0.0, 0.5, 0.4752], ["Ga", 0.1667, 0.8333, 0.4752], ["Ga", 0.0, 0.0, 0.4752], ["Ga", 0.1667, 0.3333, 0.4752], ["Ga", 0.3333, 0.6667, 0.4752], ["Ga", 0.3333, 0.1667, 0.4752], ["Ga", 0.5, 0.5, 0.4752], ["Ga", 0.6667, 0.8333, 0.4752], ["Ga", 0.5, 0.0, 0.4752], ["Ga", 0.6667, 0.3333, 0.4752], ["Ga", 0.8333, 0.6667, 0.4752], ["Ga", 0.8333, 0.1667, 0.4752], ["N", 0.1667, 0.6667, 0.4619], ["N", 0.3333, 1.0, 0.4619], ["N", 0.1667, 0.1667, 0.4619], ["N", 0.3333, 0.5, 0.4619], ["N", 0.5, 0.8333, 0.4619], ["N", 0.5, 0.3333, 0.4619], ["N", 0.6667, 0.6667, 0.4619], ["N", 0.8333, 1.0, 0.4619], ["N", 0.6667, 0.1667, 0.4619], ["N", 0.8333, 0.5, 0.4619], ["N", 0.0, 0.8333, 0.4619], ["N", 1.0, 0.3333, 0.4619], ["Ga", 0.1667, 0.6667, 0.4212], ["Ga", 0.3333, 1.0, 0.4212], ["Ga", 0.1667, 0.1667, 0.4212], ["Ga", 0.3333, 0.5, 0.4212], ["Ga", 0.5, 0.8333, 0.4212], ["Ga", 0.5, 0.3333, 0.4212], ["Ga", 0.6667, 0.6667, 0.4212], ["Ga", 0.8333, 1.0, 0.4212], ["Ga", 0.6667, 0.1667, 0.4212], ["Ga", 0.8333, 0.5, 0.4212], ["Ga", 0.0, 0.8333, 0.4212], ["Ga", 1.0, 0.3333, 0.4212], ["N", 0.0, 0.5, 0.4079], ["N", 0.1667, 0.8333, 0.4079], ["N", 0.0, 0.0, 0.4079], ["N", 0.1667, 0.3333, 0.4079], ["N", 0.3333, 0.6667, 0.4079], ["N", 0.3333, 0.1667, 0.4079], ["N", 0.5, 0.5, 0.4079], ["N", 0.6667, 0.8333, 0.4079], ["N", 0.5, 0.0, 0.4079], ["N", 0.6667, 0.3333, 0.4079], ["N", 0.8333, 0.6667, 0.4079], ["N", 0.8333, 0.1667, 0.4079], ["Ga", 0.0, 0.5, 0.3672], ["Ga", 0.1667, 0.8333, 0.3672], ["Ga", 0.0, 0.0, 0.3672], ["Ga", 0.1667, 0.3333, 0.3672], ["Ga", 0.3333, 0.6667, 0.3672], ["Ga", 0.3333, 0.1667, 0.3672], ["Ga", 0.5, 0.5, 0.3672], ["Ga", 0.6667, 0.8333, 0.3672], ["Ga", 0.5, 0.0, 0.3672], ["Ga", 0.6667, 0.3333, 0.3672], ["Ga", 0.8333, 0.6667, 0.3672], ["Ga", 0.8333, 0.1667, 0.3672], ["N", 0.1667, 0.6667, 0.3539], ["N", 0.3333, 1.0, 0.3539], ["N", 0.1667, 0.1667, 0.3539], ["N", 0.3333, 0.5, 0.3539], ["N", 0.5, 0.8333, 0.3539], ["N", 0.5, 0.3333, 0.3539], ["N", 0.6667, 0.6667, 0.3539], ["N", 0.8333, 1.0, 0.3539], ["N", 0.6667, 0.1667, 0.3539], ["N", 0.8333, 0.5, 0.3539], ["N", 0.0, 0.8333, 0.3539], ["N", 1.0, 0.3333, 0.3539], ["H", 0.3333, 1.0, 0.3327], ["H", 0.1667, 0.1667, 0.3327], ["H", 0.3333, 0.5, 0.3327], ["H", 0.5, 0.8333, 0.3327], ["H", 0.6667, 0.6667, 0.3327], ["H", 0.6667, 0.1667, 0.3327], ["H", 0.8333, 0.5, 0.3327], ["H", 0.0, 0.8333, 0.3327], ["H", 1.0, 0.3333, 0.3327], ["Ga", 0.0013, 0.4978, 0.9992], ["Ga", 0.1692, 0.8419, 0.0028], ["Ga", 0.9971, 0.0049, 0.0021], ["Ga", 0.1705, 0.3334, 0.001], ["Ga", 0.3392, 0.6678, 0.0003], ["Ga", 0.3287, 0.1626, 0.9998], ["Ga", 0.5023, 0.4994, 0.0042], ["Ga", 0.6694, 0.8351, 0.9991], ["Ga", 0.5037, 0.0019, 0.9984], ["Ga", 0.6616, 0.3376, 0.9983], ["Ga", 0.8415, 0.6721, 0.9993], ["Ga", 0.835, 0.1726, 0.0004], ["N", 0.167, 0.6686, 0.011], ["N", 0.3384, 0.0016, 0.0137], ["N", 0.1676, 0.1676, 0.0145], ["N", 0.3361, 0.502, 0.0153], ["N", 0.503, 0.8356, 0.0129], ["N", 0.4947, 0.3278, 0.0141], ["N", 0.6729, 0.6679, 0.0129], ["N", 0.8293, 0.0045, 0.0141], ["N", 0.6658, 0.1725, 0.0122], ["N", 0.8354, 0.4999, 0.0118], ["N", 0.0007, 0.8385, 0.0146], ["N", 0.0047, 0.3369, 0.0135], ["Ga", 0.1667, 0.6662, 0.0535], ["Ga", 0.3352, 0.0011, 0.0541], ["Ga", 0.1674, 0.1671, 0.0544], ["Ga", 0.3332, 0.5, 0.0549], ["Ga", 0.501, 0.8342, 0.0535], ["Ga", 0.4992, 0.3314, 0.0543], ["Ga", 0.6685, 0.668, 0.0539], ["Ga", 0.8324, 0.0007, 0.0541], ["Ga", 0.6661, 0.1674, 0.0531], ["Ga", 0.8332, 0.4994, 0.0532], ["Ga", 0.9994, 0.834, 0.0546], ["Ga", 0.0006, 0.3335, 0.054], ["N", 0.0, 0.5, 0.0673], ["N", 0.1667, 0.8333, 0.0673], ["N", 0.0, 0.0, 0.0673], ["N", 0.1667, 0.3333, 0.0673], ["N", 0.3333, 0.6667, 0.0673], ["N", 0.3333, 0.1667, 0.0673], ["N", 0.5, 0.5, 0.0673], ["N", 0.6667, 0.8333, 0.0673], ["N", 0.5, 0.0, 0.0673], ["N", 0.6667, 0.3333, 0.0673], ["N", 0.8333, 0.6667, 0.0673], ["N", 0.8333, 0.1667, 0.0673], ["Ga", 0.0, 0.5, 0.108], ["Ga", 0.1667, 0.8333, 0.108], ["Ga", 0.0, 0.0, 0.108], ["Ga", 0.1667, 0.3333, 0.108], ["Ga", 0.3333, 0.6667, 0.108], ["Ga", 0.3333, 0.1667, 0.108], ["Ga", 0.5, 0.5, 0.108], ["Ga", 0.6667, 0.8333, 0.108], ["Ga", 0.5, 0.0, 0.108], ["Ga", 0.6667, 0.3333, 0.108], ["Ga", 0.8333, 0.6667, 0.108], ["Ga", 0.8333, 0.1667, 0.108], ["N", 0.1667, 0.6667, 0.1213], ["N", 0.3333, 1.0, 0.1213], ["N", 0.1667, 0.1667, 0.1213], ["N", 0.3333, 0.5, 0.1213], ["N", 0.5, 0.8333, 0.1213], ["N", 0.5, 0.3333, 0.1213], ["N", 0.6667, 0.6667, 0.1213], ["N", 0.8333, 1.0, 0.1213], ["N", 0.6667, 0.1667, 0.1213], ["N", 0.8333, 0.5, 0.1213], ["N", 0.0, 0.8333, 0.1213], ["N", 1.0, 0.3333, 0.1213], ["Ga", 0.1667, 0.6667, 0.1619], ["Ga", 0.3333, 1.0, 0.1619], ["Ga", 0.1667, 0.1667, 0.1619], ["Ga", 0.3333, 0.5, 0.1619], ["Ga", 0.5, 0.8333, 0.1619], ["Ga", 0.5, 0.3333, 0.1619], ["Ga", 0.6667, 0.6667, 0.1619], ["Ga", 0.8333, 1.0, 0.1619], ["Ga", 0.6667, 0.1667, 0.1619], ["Ga", 0.8333, 0.5, 0.1619], ["Ga", 0.0, 0.8333, 0.1619], ["Ga", 1.0, 0.3333, 0.1619], ["N", 0.0, 0.5, 0.1752], ["N", 0.1667, 0.8333, 0.1752], ["N", 0.0, 0.0, 0.1752], ["N", 0.1667, 0.3333, 0.1752], ["N", 0.3333, 0.6667, 0.1752], ["N", 0.3333, 0.1667, 0.1752], ["N", 0.5, 0.5, 0.1752], ["N", 0.6667, 0.8333, 0.1752], ["N", 0.5, 0.0, 0.1752], ["N", 0.6667, 0.3333, 0.1752], ["N", 0.8333, 0.6667, 0.1752], ["N", 0.8333, 0.1667, 0.1752], ["Ga", 0.0, 0.5, 0.2159], ["Ga", 0.1667, 0.8333, 0.2159], ["Ga", 0.0, 0.0, 0.2159], ["Ga", 0.1667, 0.3333, 0.2159], ["Ga", 0.3333, 0.6667, 0.2159], ["Ga", 0.3333, 0.1667, 0.2159], ["Ga", 0.5, 0.5, 0.2159], ["Ga", 0.6667, 0.8333, 0.2159], ["Ga", 0.5, 0.0, 0.2159], ["Ga", 0.6667, 0.3333, 0.2159], ["Ga", 0.8333, 0.6667, 0.2159], ["Ga", 0.8333, 0.1667, 0.2159], ["N", 0.1667, 0.6667, 0.2292], ["N", 0.3333, 1.0, 0.2292], ["N", 0.1667, 0.1667, 0.2292], ["N", 0.3333, 0.5, 0.2292], ["N", 0.5, 0.8333, 0.2292], ["N", 0.5, 0.3333, 0.2292], ["N", 0.6667, 0.6667, 0.2292], ["N", 0.8333, 1.0, 0.2292], ["N", 0.6667, 0.1667, 0.2292], ["N", 0.8333, 0.5, 0.2292], ["N", 0.0, 0.8333, 0.2292], ["N", 1.0, 0.3333, 0.2292], ["H", 0.3333, 1.0, 0.2504], ["H", 0.1667, 0.1667, 0.2504], ["H", 0.3333, 0.5, 0.2504], ["H", 0.5, 0.8333, 0.2504], ["H", 0.6667, 0.6667, 0.2504], ["H", 0.6667, 0.1667, 0.2504], ["H", 0.8333, 0.5, 0.2504], ["H", 0.0, 0.8333, 0.2504], ["H", 1.0, 0.3333, 0.2504], ["O", 0.1007, 0.2694, 0.7913], ["B", 0.4064, 0.8957, 0.7734], ["B", 0.2217, 0.5988, 0.8909], ["B", 0.4534, 0.947, 0.6461], ["O", 0.1545, 0.8361, 0.839], ["O", 0.9717, 0.1198, 0.7023], ["O", 0.9049, 0.6845, 0.963], ["B", 0.2375, 0.2384, 0.8381], ["B", 0.8645, 0.1735, 0.6476], ["O", 0.473, 0.2289, 0.7282], ["O", 0.355, 0.0275, 0.819], ["O", 0.7125, 0.8868, 0.7988], ["O", 0.3846, 0.0085, 0.6589], ["O", 0.4288, 0.348, 0.6915], ["B", 0.1871, 0.7455, 0.7532], ["B", 0.5559, 0.4212, 0.949], ["B", 0.3962, 0.5128, 0.6328], ["O", 0.2374, 0.7238, 0.8828], ["O", 0.8368, 0.2162, 0.9636], ["B", 0.0751, 0.5612, 0.9334], ["Si", 0.5433, 0.9907, 0.9292], ["O", 0.9456, 0.765, 0.8079], ["B", 0.322, 0.347, 0.6769], ["O", 0.4357, 0.7669, 0.7125], ["O", 0.7733, 0.2375, 0.7071], ["O", 0.3709, 0.4966, 0.9208], ["O", 0.0787, 0.6848, 0.9333], ["O", 0.5386, 0.4198, 0.9207], ["B", 0.7175, 0.8095, 0.7393], ["B", 0.85, 0.9735, 0.8063], ["O", 0.7818, 0.2293, 0.8762], ["B", 0.4245, 0.4222, 0.7644], ["Si", 0.7095, 0.6785, 0.6692], ["B", 0.9688, 0.8668, 0.7237], ["O", 0.6372, 0.9174, 0.9243], ["B", 0.1878, 0.0085, 0.9512], ["B", 0.2966, 0.7216, 0.712], ["O", 0.6496, 0.8492, 0.6212], ["O", 0.9324, 0.3761, 0.7401], ["O", 0.2062, 0.5992, 0.699], ["O", 0.3566, 0.6391, 0.9634], ["O", 0.7671, 0.572, 0.7433], ["O", 0.0555, 0.636, 0.7565], ["O", 0.9509, 0.0253, 0.7863], ["B", 0.6995, 0.1925, 0.7864], ["O", 0.0825, 0.9954, 0.7201], ["O", 0.2495, 0.3631, 0.8456], ["B", 0.0323, 0.7437, 0.9524], ["O", 0.1914, 0.2489, 0.6845], ["O", 0.9602, 0.4548, 0.6919], ["O", 0.1146, 0.116, 0.8427], ["B", 0.7109, 0.1201, 0.6915], ["B", 0.6385, 0.9431, 0.788], ["B", 0.0386, 0.1514, 0.775], ["B", 0.4263, 0.3161, 0.7192], ["O", 0.9805, 0.959, 0.6218], ["O", 0.9457, 0.3635, 0.841], ["B", 0.319, 0.4486, 0.867], ["O", 0.4958, 0.8647, 0.787], ["O", 0.2662, 0.8036, 0.7765], ["B", 0.2924, 0.9419, 0.8414], ["O", 0.9925, 0.041, 0.9659], ["B", 0.7573, 0.2283, 0.904], ["O", 0.8681, 0.326, 0.9196], ["B", 0.3587, 0.1445, 0.8084], ["O", 0.8587, 0.8105, 0.6601], ["O", 0.5027, 0.9955, 0.9609], ["O", 0.2033, 0.3588, 0.9638], ["O", 0.0204, 0.5297, 0.6211], ["O", 0.3612, 0.9552, 0.8654], ["O", 0.1005, 0.9931, 0.9292], ["B", 0.0515, 0.1962, 0.6802], ["O", 0.5909, 0.7231, 0.6641], ["O", 0.8412, 0.1873, 0.6209], ["O", 0.713, 0.6413, 0.7015], ["O", 0.8385, 0.7061, 0.6176], ["O", 0.1407, 0.5265, 0.9139], ["O", 0.1708, 0.4851, 0.7676], ["B", 0.6074, 0.4608, 0.6316], ["O", 0.3441, 0.2351, 0.8252], ["O", 0.4269, 0.4365, 0.8791], ["O", 0.3395, 0.4384, 0.656], ["O", 0.707, 0.0782, 0.7782], ["B", 0.8966, 0.3257, 0.947], ["O", 0.0687, 0.1694, 0.7474], ["O", 0.2935, 0.123, 0.9621], ["O", 0.1627, 0.7844, 0.6214], ["B", 0.8129, 0.6474, 0.7192], ["O", 0.9998, 0.2214, 0.6568], ["Si", 0.0216, 0.4818, 0.7648], ["O", 0.9524, 0.7428, 0.7145], ["B", 0.4484, 0.4515, 0.9069], ["O", 0.3375, 0.1408, 0.6217], ["B", 0.8817, 0.3518, 0.8162], ["B", 0.5769, 0.8082, 0.645], ["B", 0.3882, 0.0681, 0.6333], ["B", 0.9812, 0.9909, 0.9399], ["O", 0.6365, 0.3809, 0.962], ["B", 0.3329, 0.8608, 0.8868], ["B", 0.6586, 0.5764, 0.7563], ["O", 0.5614, 0.4649, 0.7709], ["O", 0.7034, 0.8272, 0.9627], ["B", 0.0501, 0.8014, 0.822], ["O", 0.9732, 0.1946, 0.8658], ["O", 0.8595, 0.8661, 0.7378], ["O", 0.9485, 0.4409, 0.7948], ["O", 0.7512, 0.1088, 0.6653], ["O", 0.6436, 0.3767, 0.6192], ["O", 0.3535, 0.5933, 0.62], ["O", 0.8607, 0.94, 0.925], ["B", 0.8985, 0.2617, 0.8613], ["O", 0.4808, 0.8485, 0.6531], ["O", 0.3823, 0.1756, 0.7808], ["B", 0.733, 0.8961, 0.9382], ["O", 0.244, 0.7897, 0.7274], ["Si", 0.342, 0.4942, 0.9533], ["O", 0.8732, 0.0117, 0.8335], ["O", 0.4997, 0.4873, 0.6189], ["O", 0.5883, 0.0072, 0.7008], ["O", 0.749, 0.2434, 0.8125], ["O", 0.3394, 0.4315, 0.7832], ["O", 0.6692, 0.8905, 0.7285], ["B", 0.0401, 0.0939, 0.7237], ["B", 0.561, 0.8878, 0.7141], ["O", 0.6342, 0.686, 0.7525], ["O", 0.3781, 0.3767, 0.7378], ["B", 0.9888, 0.1092, 0.8475], ["Si", 0.4872, 0.1675, 0.7577], ["O", 0.002, 0.4648, 0.9563], ["O", 0.0993, 0.6543, 0.663], ["O", 0.4501, 0.0071, 0.7559], ["O", 0.6445, 0.253, 0.7701], ["B", 0.8969, 0.8286, 0.6323], ["B", 0.0863, 0.5695, 0.6846], ["B", 0.8936, 0.3591, 0.7128], ["O", 0.4818, 0.4766, 0.9648], ["B", 0.0922, 0.6553, 0.6344], ["O", 0.6307, 0.1451, 0.9153], ["O", 0.1471, 0.8723, 0.9636], ["O", 0.3999, 0.9035, 0.9115], ["B", 0.2033, 0.396, 0.7802], ["O", 0.2813, 0.5435, 0.8747], ["O", 0.6598, 0.5268, 0.6556], ["O", 0.4765, 0.018, 0.6195]]}, "structure_after_r2scan": {"lattice_angstrom": [[9.567, 5.524, 0.0], [-9.567, 5.524, 0.0], [0.0, 0.0, 48.113]], "sites_fractional": [["Ga", 0.0024, 0.5045, 0.585], ["Ga", 0.1644, 0.8247, 0.5835], ["Ga", 0.9952, 0.9901, 0.5851], ["Ga", 0.1633, 0.3298, 0.5767], ["Ga", 0.3361, 0.6604, 0.5837], ["Ga", 0.3327, 0.1619, 0.583], ["Ga", 0.5014, 0.4972, 0.5802], ["Ga", 0.666, 0.8347, 0.5844], ["Ga", 0.4981, 0.9996, 0.5811], ["Ga", 0.6657, 0.3367, 0.5845], ["Ga", 0.836, 0.6694, 0.5821], ["Ga", 0.8302, 0.1672, 0.585], ["N", 0.1725, 0.6623, 0.5695], ["N", 0.3286, 0.9948, 0.5693], ["N", 0.163, 0.161, 0.5713], ["N", 0.3325, 0.4939, 0.5684], ["N", 0.4982, 0.8317, 0.5702], ["N", 0.4959, 0.3284, 0.5689], ["N", 0.665, 0.6681, 0.5695], ["N", 0.8335, 0.002, 0.571], ["N", 0.6647, 0.1691, 0.5702], ["N", 0.8341, 0.4999, 0.5703], ["N", 0.004, 0.833, 0.5687], ["N", 0.9983, 0.3343, 0.5706], ["Ga", 0.1675, 0.6664, 0.5296], ["Ga", 0.3319, 0.9984, 0.5292], ["Ga", 0.1659, 0.1636, 0.5292], ["Ga", 0.3343, 0.5009, 0.528], ["Ga", 0.4999, 0.833, 0.5295], ["Ga", 0.4999, 0.3321, 0.5289], ["Ga", 0.6675, 0.6681, 0.5291], ["Ga", 0.8334, 0.0005, 0.5302], ["Ga", 0.6666, 0.1678, 0.5297], ["Ga", 0.8335, 0.5, 0.5298], ["Ga", 0.0011, 0.8334, 0.5291], ["Ga", 0.9976, 0.334, 0.5292], ["N", 0.0, 0.5, 0.5159], ["N", 0.1667, 0.8333, 0.5159], ["N", 0.0, 0.0, 0.5159], ["N", 0.1667, 0.3333, 0.5159], ["N", 0.3333, 0.6667, 0.5159], ["N", 0.3333, 0.1667, 0.5159], ["N", 0.5, 0.5, 0.5159], ["N", 0.6667, 0.8333, 0.5159], ["N", 0.5, 0.0, 0.5159], ["N", 0.6667, 0.3333, 0.5159], ["N", 0.8333, 0.6667, 0.5159], ["N", 0.8333, 0.1667, 0.5159], ["Ga", 0.0, 0.5, 0.4752], ["Ga", 0.1667, 0.8333, 0.4752], ["Ga", 0.0, 0.0, 0.4752], ["Ga", 0.1667, 0.3333, 0.4752], ["Ga", 0.3333, 0.6667, 0.4752], ["Ga", 0.3333, 0.1667, 0.4752], ["Ga", 0.5, 0.5, 0.4752], ["Ga", 0.6667, 0.8333, 0.4752], ["Ga", 0.5, 0.0, 0.4752], ["Ga", 0.6667, 0.3333, 0.4752], ["Ga", 0.8333, 0.6667, 0.4752], ["Ga", 0.8333, 0.1667, 0.4752], ["N", 0.1667, 0.6667, 0.4619], ["N", 0.3333, 1.0, 0.4619], ["N", 0.1667, 0.1667, 0.4619], ["N", 0.3333, 0.5, 0.4619], ["N", 0.5, 0.8333, 0.4619], ["N", 0.5, 0.3333, 0.4619], ["N", 0.6667, 0.6667, 0.4619], ["N", 0.8333, 1.0, 0.4619], ["N", 0.6667, 0.1667, 0.4619], ["N", 0.8333, 0.5, 0.4619], ["N", 0.0, 0.8333, 0.4619], ["N", 1.0, 0.3333, 0.4619], ["Ga", 0.1667, 0.6667, 0.4212], ["Ga", 0.3333, 1.0, 0.4212], ["Ga", 0.1667, 0.1667, 0.4212], ["Ga", 0.3333, 0.5, 0.4212], ["Ga", 0.5, 0.8333, 0.4212], ["Ga", 0.5, 0.3333, 0.4212], ["Ga", 0.6667, 0.6667, 0.4212], ["Ga", 0.8333, 1.0, 0.4212], ["Ga", 0.6667, 0.1667, 0.4212], ["Ga", 0.8333, 0.5, 0.4212], ["Ga", 0.0, 0.8333, 0.4212], ["Ga", 1.0, 0.3333, 0.4212], ["N", 0.0, 0.5, 0.4079], ["N", 0.1667, 0.8333, 0.4079], ["N", 0.0, 0.0, 0.4079], ["N", 0.1667, 0.3333, 0.4079], ["N", 0.3333, 0.6667, 0.4079], ["N", 0.3333, 0.1667, 0.4079], ["N", 0.5, 0.5, 0.4079], ["N", 0.6667, 0.8333, 0.4079], ["N", 0.5, 0.0, 0.4079], ["N", 0.6667, 0.3333, 0.4079], ["N", 0.8333, 0.6667, 0.4079], ["N", 0.8333, 0.1667, 0.4079], ["Ga", 0.0, 0.5, 0.3672], ["Ga", 0.1667, 0.8333, 0.3672], ["Ga", 0.0, 0.0, 0.3672], ["Ga", 0.1667, 0.3333, 0.3672], ["Ga", 0.3333, 0.6667, 0.3672], ["Ga", 0.3333, 0.1667, 0.3672], ["Ga", 0.5, 0.5, 0.3672], ["Ga", 0.6667, 0.8333, 0.3672], ["Ga", 0.5, 0.0, 0.3672], ["Ga", 0.6667, 0.3333, 0.3672], ["Ga", 0.8333, 0.6667, 0.3672], ["Ga", 0.8333, 0.1667, 0.3672], ["N", 0.1667, 0.6667, 0.3539], ["N", 0.3333, 1.0, 0.3539], ["N", 0.1667, 0.1667, 0.3539], ["N", 0.3333, 0.5, 0.3539], ["N", 0.5, 0.8333, 0.3539], ["N", 0.5, 0.3333, 0.3539], ["N", 0.6667, 0.6667, 0.3539], ["N", 0.8333, 1.0, 0.3539], ["N", 0.6667, 0.1667, 0.3539], ["N", 0.8333, 0.5, 0.3539], ["N", 0.0, 0.8333, 0.3539], ["N", 1.0, 0.3333, 0.3539], ["H", 0.3333, 1.0, 0.3327], ["H", 0.1667, 0.1667, 0.3327], ["H", 0.3333, 0.5, 0.3327], ["H", 0.5, 0.8333, 0.3327], ["H", 0.6667, 0.6667, 0.3327], ["H", 0.6667, 0.1667, 0.3327], ["H", 0.8333, 0.5, 0.3327], ["H", 0.0, 0.8333, 0.3327], ["H", 1.0, 0.3333, 0.3327], ["Ga", 0.003, 0.4991, 0.9993], ["Ga", 0.1691, 0.8416, 0.0027], ["Ga", 0.9973, 0.0052, 0.0022], ["Ga", 0.1693, 0.3326, 0.0017], ["Ga", 0.3399, 0.6664, 0.9989], ["Ga", 0.3283, 0.1625, 0.9996], ["Ga", 0.5017, 0.4993, 0.0038], ["Ga", 0.6702, 0.8377, 0.9984], ["Ga", 0.5036, 0.0032, 0.9986], ["Ga", 0.6626, 0.3387, 0.9982], ["Ga", 0.8406, 0.6728, 0.9997], ["Ga", 0.8354, 0.1741, 0.0002], ["N", 0.1692, 0.6694, 0.0108], ["N", 0.3379, 0.0018, 0.0137], ["N", 0.1677, 0.1672, 0.0148], ["N", 0.3364, 0.5022, 0.0152], ["N", 0.5021, 0.8351, 0.0123], ["N", 0.495, 0.3283, 0.0139], ["N", 0.6718, 0.6693, 0.0125], ["N", 0.8294, 0.0055, 0.014], ["N", 0.6664, 0.1735, 0.0124], ["N", 0.8366, 0.5013, 0.0119], ["N", 0.0011, 0.8388, 0.0148], ["N", 0.0046, 0.3378, 0.0138], ["Ga", 0.1672, 0.6664, 0.0533], ["Ga", 0.3351, 0.0012, 0.054], ["Ga", 0.1674, 0.1669, 0.0545], ["Ga", 0.3333, 0.5003, 0.0547], ["Ga", 0.5006, 0.8339, 0.0531], ["Ga", 0.4991, 0.3314, 0.0541], ["Ga", 0.6683, 0.6683, 0.0536], ["Ga", 0.8321, 0.0008, 0.054], ["Ga", 0.6662, 0.1676, 0.0531], ["Ga", 0.8334, 0.4996, 0.0532], ["Ga", 0.9996, 0.8341, 0.0547], ["Ga", 0.0004, 0.3336, 0.0541], ["N", 0.0, 0.5, 0.0673], ["N", 0.1667, 0.8333, 0.0673], ["N", 0.0, 0.0, 0.0673], ["N", 0.1667, 0.3333, 0.0673], ["N", 0.3333, 0.6667, 0.0673], ["N", 0.3333, 0.1667, 0.0673], ["N", 0.5, 0.5, 0.0673], ["N", 0.6667, 0.8333, 0.0673], ["N", 0.5, 0.0, 0.0673], ["N", 0.6667, 0.3333, 0.0673], ["N", 0.8333, 0.6667, 0.0673], ["N", 0.8333, 0.1667, 0.0673], ["Ga", 0.0, 0.5, 0.108], ["Ga", 0.1667, 0.8333, 0.108], ["Ga", 0.0, 0.0, 0.108], ["Ga", 0.1667, 0.3333, 0.108], ["Ga", 0.3333, 0.6667, 0.108], ["Ga", 0.3333, 0.1667, 0.108], ["Ga", 0.5, 0.5, 0.108], ["Ga", 0.6667, 0.8333, 0.108], ["Ga", 0.5, 0.0, 0.108], ["Ga", 0.6667, 0.3333, 0.108], ["Ga", 0.8333, 0.6667, 0.108], ["Ga", 0.8333, 0.1667, 0.108], ["N", 0.1667, 0.6667, 0.1213], ["N", 0.3333, 1.0, 0.1213], ["N", 0.1667, 0.1667, 0.1213], ["N", 0.3333, 0.5, 0.1213], ["N", 0.5, 0.8333, 0.1213], ["N", 0.5, 0.3333, 0.1213], ["N", 0.6667, 0.6667, 0.1213], ["N", 0.8333, 1.0, 0.1213], ["N", 0.6667, 0.1667, 0.1213], ["N", 0.8333, 0.5, 0.1213], ["N", 0.0, 0.8333, 0.1213], ["N", 1.0, 0.3333, 0.1213], ["Ga", 0.1667, 0.6667, 0.1619], ["Ga", 0.3333, 1.0, 0.1619], ["Ga", 0.1667, 0.1667, 0.1619], ["Ga", 0.3333, 0.5, 0.1619], ["Ga", 0.5, 0.8333, 0.1619], ["Ga", 0.5, 0.3333, 0.1619], ["Ga", 0.6667, 0.6667, 0.1619], ["Ga", 0.8333, 1.0, 0.1619], ["Ga", 0.6667, 0.1667, 0.1619], ["Ga", 0.8333, 0.5, 0.1619], ["Ga", 0.0, 0.8333, 0.1619], ["Ga", 1.0, 0.3333, 0.1619], ["N", 0.0, 0.5, 0.1752], ["N", 0.1667, 0.8333, 0.1752], ["N", 0.0, 0.0, 0.1752], ["N", 0.1667, 0.3333, 0.1752], ["N", 0.3333, 0.6667, 0.1752], ["N", 0.3333, 0.1667, 0.1752], ["N", 0.5, 0.5, 0.1752], ["N", 0.6667, 0.8333, 0.1752], ["N", 0.5, 0.0, 0.1752], ["N", 0.6667, 0.3333, 0.1752], ["N", 0.8333, 0.6667, 0.1752], ["N", 0.8333, 0.1667, 0.1752], ["Ga", 0.0, 0.5, 0.2159], ["Ga", 0.1667, 0.8333, 0.2159], ["Ga", 0.0, 0.0, 0.2159], ["Ga", 0.1667, 0.3333, 0.2159], ["Ga", 0.3333, 0.6667, 0.2159], ["Ga", 0.3333, 0.1667, 0.2159], ["Ga", 0.5, 0.5, 0.2159], ["Ga", 0.6667, 0.8333, 0.2159], ["Ga", 0.5, 0.0, 0.2159], ["Ga", 0.6667, 0.3333, 0.2159], ["Ga", 0.8333, 0.6667, 0.2159], ["Ga", 0.8333, 0.1667, 0.2159], ["N", 0.1667, 0.6667, 0.2292], ["N", 0.3333, 1.0, 0.2292], ["N", 0.1667, 0.1667, 0.2292], ["N", 0.3333, 0.5, 0.2292], ["N", 0.5, 0.8333, 0.2292], ["N", 0.5, 0.3333, 0.2292], ["N", 0.6667, 0.6667, 0.2292], ["N", 0.8333, 1.0, 0.2292], ["N", 0.6667, 0.1667, 0.2292], ["N", 0.8333, 0.5, 0.2292], ["N", 0.0, 0.8333, 0.2292], ["N", 1.0, 0.3333, 0.2292], ["H", 0.3333, 1.0, 0.2504], ["H", 0.1667, 0.1667, 0.2504], ["H", 0.3333, 0.5, 0.2504], ["H", 0.5, 0.8333, 0.2504], ["H", 0.6667, 0.6667, 0.2504], ["H", 0.6667, 0.1667, 0.2504], ["H", 0.8333, 0.5, 0.2504], ["H", 0.0, 0.8333, 0.2504], ["H", 1.0, 0.3333, 0.2504], ["O", 0.0522, 0.3348, 0.7946], ["B", 0.381, 0.9569, 0.7784], ["B", 0.2397, 0.6421, 0.8935], ["B", 0.4586, 0.9591, 0.6466], ["O", 0.1305, 0.9149, 0.8476], ["O", 0.9457, 0.1957, 0.7028], ["O", 0.8964, 0.6935, 0.9629], ["B", 0.2239, 0.3014, 0.844], ["B", 0.8488, 0.2274, 0.6471], ["O", 0.4528, 0.2887, 0.7344], ["O", 0.3389, 0.085, 0.825], ["O", 0.683, 0.9379, 0.8019], ["O", 0.3782, 0.0098, 0.6585], ["O", 0.4032, 0.3902, 0.6961], ["B", 0.163, 0.8205, 0.7564], ["B", 0.5668, 0.4337, 0.9487], ["B", 0.4007, 0.5311, 0.6328], ["O", 0.2264, 0.7522, 0.8847], ["O", 0.8386, 0.2267, 0.9639], ["B", 0.0752, 0.5705, 0.9332], ["Si", 0.547, 0.0142, 0.9294], ["O", 0.9276, 0.8673, 0.8163], ["B", 0.3018, 0.3802, 0.6788], ["O", 0.3962, 0.8425, 0.707], ["O", 0.7457, 0.288, 0.7136], ["O", 0.3507, 0.4543, 0.9204], ["O", 0.0616, 0.6844, 0.9324], ["O", 0.5651, 0.4501, 0.9205], ["B", 0.6586, 0.8693, 0.7406], ["B", 0.8213, 0.0349, 0.8079], ["O", 0.7613, 0.2992, 0.8779], ["B", 0.3835, 0.4777, 0.7676], ["Si", 0.7059, 0.6806, 0.6708], ["B", 0.921, 0.937, 0.7278], ["O", 0.65, 0.9519, 0.9237], ["B", 0.1847, 0.006, 0.9514], ["B", 0.2616, 0.7907, 0.7142], ["O", 0.6599, 0.8648, 0.6213], ["O", 0.8956, 0.4516, 0.7449], ["O", 0.1623, 0.6577, 0.7068], ["O", 0.3517, 0.6274, 0.9621], ["O", 0.7419, 0.6525, 0.7515], ["O", 0.0299, 0.7138, 0.7587], ["O", 0.9133, 0.0885, 0.786], ["B", 0.6812, 0.2548, 0.7922], ["O", 0.0343, 0.0673, 0.7272], ["O", 0.2502, 0.4223, 0.8567], ["B", 0.0227, 0.746, 0.9522], ["O", 0.1672, 0.2894, 0.6854], ["O", 0.9287, 0.4959, 0.6948], ["O", 0.0911, 0.1889, 0.8431], ["B", 0.6993, 0.1929, 0.6927], ["B", 0.6064, 0.9964, 0.7934], ["B", 0.9933, 0.2213, 0.7771], ["B", 0.3978, 0.366, 0.7242], ["O", 0.9758, 0.9569, 0.6222], ["O", 0.9252, 0.4648, 0.8456], ["B", 0.356, 0.5175, 0.8726], ["O", 0.4633, 0.9211, 0.7934], ["O", 0.2388, 0.8717, 0.7803], ["B", 0.2749, 0.9966, 0.8469], ["O", 0.9871, 0.0381, 0.9662], ["B", 0.7476, 0.2665, 0.9053], ["O", 0.8682, 0.3451, 0.9208], ["B", 0.3396, 0.2008, 0.8144], ["O", 0.8559, 0.8084, 0.6609], ["O", 0.5025, 0.007, 0.9613], ["O", 0.1962, 0.349, 0.9645], ["O", 0.0229, 0.539, 0.6219], ["O", 0.3504, 0.9877, 0.8681], ["O", 0.0956, 0.9892, 0.9297], ["B", 0.0304, 0.2473, 0.68], ["O", 0.5906, 0.727, 0.663], ["O", 0.8119, 0.2122, 0.62], ["O", 0.7045, 0.6522, 0.7037], ["O", 0.8362, 0.7034, 0.6184], ["O", 0.1528, 0.5494, 0.9142], ["O", 0.1356, 0.5556, 0.772], ["B", 0.6052, 0.4665, 0.6331], ["O", 0.3285, 0.2916, 0.8318], ["O", 0.4717, 0.5038, 0.8795], ["O", 0.3308, 0.4577, 0.6551], ["O", 0.6767, 0.1337, 0.7852], ["B", 0.8999, 0.3372, 0.9475], ["O", 0.0169, 0.2512, 0.7493], ["O", 0.29, 0.1209, 0.9622], ["O", 0.1587, 0.7937, 0.6207], ["B", 0.7928, 0.7058, 0.7258], ["O", 0.982, 0.2551, 0.6545], ["Si", 0.9906, 0.5605, 0.7686], ["O", 0.925, 0.8191, 0.7223], ["B", 0.4677, 0.4711, 0.9067], ["O", 0.3309, 0.1403, 0.6212], ["B", 0.8652, 0.4421, 0.82], ["B", 0.586, 0.8212, 0.645], ["B", 0.38, 0.0666, 0.6329], ["B", 0.9775, 0.9904, 0.94], ["O", 0.6441, 0.3907, 0.9622], ["B", 0.3276, 0.889, 0.888], ["B", 0.6193, 0.6424, 0.76], ["O", 0.5218, 0.5303, 0.7745], ["O", 0.6913, 0.8364, 0.9614], ["B", 0.0275, 0.8924, 0.8309], ["O", 0.9585, 0.2839, 0.8631], ["O", 0.7952, 0.9303, 0.7331], ["O", 0.9198, 0.5348, 0.7988], ["O", 0.7518, 0.2124, 0.6663], ["O", 0.6425, 0.3855, 0.6197], ["O", 0.3714, 0.6199, 0.6193], ["O", 0.859, 0.9454, 0.9248], ["B", 0.8798, 0.3478, 0.8622], ["O", 0.5022, 0.8738, 0.6544], ["O", 0.3592, 0.2305, 0.7867], ["B", 0.7323, 0.9119, 0.9375], ["O", 0.2263, 0.8677, 0.7312], ["Si", 0.3334, 0.4794, 0.9524], ["O", 0.8497, 0.0875, 0.8341], ["O", 0.499, 0.4951, 0.6201], ["O", 0.5786, 0.0688, 0.6971], ["O", 0.7487, 0.3149, 0.8164], ["O", 0.2931, 0.4822, 0.7858], ["O", 0.5962, 0.9465, 0.7357], ["B", 0.9991, 0.1709, 0.7268], ["B", 0.5223, 0.9557, 0.7139], ["O", 0.5838, 0.7411, 0.7526], ["O", 0.34, 0.4228, 0.7413], ["B", 0.9677, 0.1892, 0.8466], ["Si", 0.4668, 0.2269, 0.7638], ["O", 0.011, 0.4739, 0.9568], ["O", 0.0793, 0.6747, 0.663], ["O", 0.4334, 0.0686, 0.7607], ["O", 0.6222, 0.315, 0.7769], ["B", 0.8937, 0.8268, 0.633], ["B", 0.0558, 0.6093, 0.688], ["B", 0.8621, 0.4155, 0.7177], ["O", 0.4794, 0.4739, 0.9645], ["B", 0.0848, 0.6672, 0.6346], ["O", 0.6258, 0.1724, 0.9171], ["O", 0.1436, 0.8697, 0.9638], ["O", 0.4048, 0.9243, 0.9116], ["B", 0.1604, 0.459, 0.7836], ["O", 0.3441, 0.627, 0.8824], ["O", 0.6525, 0.5263, 0.6579], ["O", 0.473, 0.0211, 0.6193]]}, "definitions": "The barrier for holes is the channel's valence edge less the insulator's, and that for electrons is the insulator's conduction edge less the channel's. By our own rule, the glass's valence edge passes over one filled level for every 20 anions, which in oxides usually puts it 0.2 to 0.7 eV under the highest, and with nitrogen can put it further. Its conduction edge passes over up to as many empty levels that are spread over fewer than ten atoms.", "run_times": ["r²SCAN and HSE06 on the channel's crystal (4 atoms): 11 s on 16 vCPUs (Intel Xeon).", "melt, quench and vibrations of the glass with PET-MAD, 6 runs (130 atoms): 2,673 to 3,858 s each on 4 vCPUs (AMD EPYC).", "r²SCAN relaxation of the glass in the DFT code, 6 runs (130 atoms): 301 to 851 s each on 16 vCPUs (AMD EPYC).", "levels of the glass in the DFT code, once with HSE06 and twice with dielectric-dependent PBE0, 6 runs (130 atoms): 257 to 444 s each on 16 vCPUs (AMD EPYC).", "melt and quench of the insulator on the channel with PET-MAD, 10 runs (312 atoms): 668 to 2,491 s each on 16 vCPUs (AMD EPYC, Intel Xeon).", "r²SCAN relaxation of the stack in the DFT code, 10 runs (402 atoms): 448 to 689 s each on 16 vCPUs (AMD EPYC, Intel Xeon)."]}